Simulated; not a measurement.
{"formula": "HgZn2Te3", "space_group": "Cc", "property": "self-trapping of a carrier as a small polaron", "of": {"carrier": "electron"}, "method": {"name": "r²SCAN+rVV10 supercell at one k-point, searched from several distortions in PBEsol, with the carrier's self-interaction avoided by taking its energy from an orbital of the distorted, neutral cell and its forces from a run with a twentieth of it, and corrected for the cell's size", "program": "VASP 6.6.1, with our DFT code for the permittivities, and pydefect 0.10.1 for the correction", "known_error": "In 34 cases in oxides and halides, of which only three were free holes, it agreed with measurement on whether a carrier traps itself."}, "notes": ["A starting distortion around a single atom was calculated for Hg and Zn, and for no other element.", "The values leave out spin–orbit coupling.", "The remaining notes are on the crystal's structure and ground state.", "Without spin–orbit coupling, a narrow gap in r²SCAN+rVV10 of a compound of Sb, Te, Hg or Tl can be too wide as well as too narrow.", "With spin–orbit coupling a gap in r²SCAN+rVV10 is usually too narrow, so it needn't be nearer the real one than the gap without."], "values": {"trapping_energy_eV": 0.0}, "structure": {"cell": {"a": 7.609, "b": 13.22, "c": 7.603, "beta": 109.23}, "sites": [["Hg", "4a", 0, 0.0868, 0], ["Zn", "4a", 0.0021, 0.2538, 0.5027], ["Zn", "4a", 0.0018, 0.417, 0.0013], ["Te", "4a", 0.1088, 0.418, 0.3689], ["Te", "4a", 0.1344, 0.2604, 0.871], ["Te", "4a", 0.1372, 0.0925, 0.3911]], "relaxed_in": "r²SCAN+rVV10", "starting_structure": "a calculated one from the Alexandria database"}, "ground_state": {"method": "r²SCAN+rVV10", "program": "our DFT code", "energy_above_hull_meV_per_atom": 4, "magnetic_order": "none"}, "notes_on_the_results": {"notes": ["The supercell has 48 atoms, and its images lie 11.6 Å apart. In that cell, at one mean-value k-point, away from Γ, VASP relaxed three starting distortions with PBEsol, in which none bound the electron, and then the likeliest of them with r²SCAN+rVV10. In r²SCAN+rVV10, at that k-point, the undistorted cell's lowest empty orbital is 55% on Te, 26% on Hg and 19% on Zn, counting only what lies within spheres about the atoms, which would miss much of it if it is s-like. The electron's level is the energy of the lowest empty orbital of the distorted, neutral cell.", "A localised electron is only metastable, and costs 0.83 eV more than a free one at the conduction-band bottom. So the trapping energy is given as 0. Its level lies 0.06 eV above that edge, and the distortion costs 0.77 eV.", "35% of its orbital is on one Hg, with 42% in all on three Te nearby. The Hg's 4 bonds to Te, of 2.80 to 2.84 Å, lengthen by between 0.06 and 0.73 Å. The Hg moves 1.02 Å relative to those neighbours.", "These energies already include pydefect's correction for the cell's small size, mostly for the ions' polarisation beyond it. It lowers the electron's energy by 0.06 eV and deepens its level by 0.11 eV, but those parts depend on the supercell, and only the totals belong to the crystal. The correction uses a high-frequency permittivity of 9.2 to 9.4 by axis, and a static permittivity of 13.3 to 13.6 by axis."]}, "run_times": {"this_property": ["Our DFT code, r²SCAN single point, 2 runs (12 atoms): 9 s (3×3×3 k-mesh) and 48 s (5×5×5 k-mesh) on 4 vCPUs.", "Our DFT code, r²SCAN single point with band energies (12 atoms, 4×4×4 k-mesh, bands at 94 k-points): 43 s on 4 vCPUs (Intel Xeon 6975P-C).", "Our DFT code, r²SCAN single point with band energies (12 atoms, 4×4×4 k-mesh, bands at 5 k-points): 3 s on one H100 GPU.", "Our DFT code, r²SCAN DFPT Γ-point phonons, permittivity and Born charges with their ground state (12 atoms, 4×4×4 k-mesh, further k-points of its own for the field's response): 18 min on 4 vCPUs (Intel Xeon 6975P-C).", "pydefect, finite-size charge corrections: 3 s on 4 vCPUs (AMD EPYC)."]}}